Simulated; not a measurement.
{"formula": "Rh6Zn5Al", "space_group": "Cmmm", "property": "relaxed structure and formation energy", "method": {"name": "r²SCAN", "program": "dft", "known_error": "On alloys and other crystals with few anions or none in our tests, it missed measured formation enthalpies by 0.05 eV per atom and volumes by 1.5% on average. Its competing phases and elements may have used any of our builds. Put on one zero, their energies agreed within 0.13 meV per atom in nine of ten, but about one magnetic run in fifty ended in another state."}, "notes": ["A learned potential took the relaxation's first steps, and DFT finished it. No distortion of lower symmetry was looked for, except any that an order of spins or orbitals brings, so the crystal may be unstable against one.", "The hull is built from a list of measured and predicted phases of these elements, in the same method. Most of those were relaxed by a learned potential and then loosely by DFT, which in a few left the potential's cell as it was.", "In our tests the cohesive energies of 22 transition metals missed by 0.4 eV per atom on average, and a compound carries its elements' errors in proportion.", "The states at the Fermi level are averaged over about 0.1 eV.", "A label such as Rh1 counts that element's sites, in the structure's order.", "The formation energy is relative to fcc Rh, hcp Zn and fcc Al.", "Our list of phases has no other structure of this formula, so none was compared."], "values": {"formation_energy_eV_per_atom": -0.583, "energy_above_hull_meV_per_atom": 0, "cohesive_energy_eV_per_atom": 4.22, "band_gap_eV": 0.0, "states_at_fermi_level_per_eV_per_atom": 0.38, "unenhanced_sommerfeld_coefficient_mJ_per_K2_per_mol_of_atoms": 0.91, "density_g_per_cm3": 10.13, "volume_Å3_per_atom": 13.26, "magnetic_order": "none", "dimensions_of_bonding": 3, "is_polar": false, "nearest_neighbours_Å": {"Rh–Al": 2.56, "Rh–Zn": 2.57}, "neighbours": {"Rh1": "2 Al at 2.57 Å, 6 Zn (4 at 2.59 and 2 at 2.60 Å) and 6 Rh (1 at 2.94, 4 at 2.97 and 1 at 3.03 Å)", "Rh2": "1 Al at 2.56 Å, 7 Zn at 2.57 to 2.60 Å and 6 Rh (3 at 2.97, 1 at 3.00 and 2 at 3.01 Å)", "Zn1": "8 Rh (4 at 2.57 and 4 at 2.59 Å), 4 Zn at 2.98 Å and 2 Al at 2.99 Å", "Zn2": "8 Rh (4 at 2.59 and 4 at 2.60 Å) and 6 Zn (4 at 2.98 and 2 at 2.99 Å)", "Zn3": "8 Rh (6 at 2.58 and 2 at 2.59 Å), 4 Zn (2 at 2.95 and 2 at 2.99 Å) and 2 Al at 3.00 Å", "Al": "8 Rh (4 at 2.56 and 4 at 2.57 Å) and 6 Zn (2 at 2.99 and 4 at 3.00 Å)"}, "lowest_mixture_of_other_formulas": [{"formula": "Rh4Zn3Al", "space_group": "P4/mmm", "share_of_atoms": 0.667, "formation_energy_eV_per_atom": -0.654, "structure_is_from": "Alexandria"}, {"formula": "RhZn", "space_group": "Pm-3m", "share_of_atoms": 0.333, "formation_energy_eV_per_atom": -0.436, "structure_is_from": "the Materials Project"}], "energy_above_that_mixture_meV_per_atom": -2}, "structure": {"cell": {"a": 4.215, "b": 12.647, "c": 5.972}, "sites": [["Rh", "4k", 0, 0, 0.2535], ["Rh", "8n", 0, 0.335, 0.2513], ["Zn", "2b", 0.5, 0, 0], ["Zn", "4i", 0, 0.1668, 0], ["Zn", "4j", 0, 0.1683, 0.5], ["Al", "2c", 0.5, 0, 0.5]], "relaxed_in": "r²SCAN", "before_relaxation": {"source": "a calculated one from the Alexandria database", "space_group": "Cmmm", "cell": {"a": 4.259, "b": 12.787, "c": 6.057}, "sites": [["Rh", "4k", 0, 0, 0.2544], ["Rh", "8n", 0, 0.3352, 0.2516], ["Zn", "2b", 0.5, 0, 0], ["Zn", "4i", 0, 0.1667, 0], ["Zn", "4j", 0, 0.1685, 0.5], ["Al", "2c", 0.5, 0, 0.5]]}}, "notes_on_the_results": {"notes": ["The relaxed crystal is itself among the listed phases, one from Alexandria.", "No lower state came from starting with parallel spins."]}, "run_times": {"relaxation_and_ground_state": ["The learned potential PET-MAD, first guess at the structure, which DFT may not use (12 atoms): 14 s on 4 vCPUs (AMD EPYC).", "r²SCAN single point, 5 runs (12 atoms): from 8 s (192 k-points, light settings) to 22 s (540 k-points) on 4 vCPUs (AMD EPYC), summing to 76 s.", "r²SCAN relaxation (12 atoms, 270 k-points, 5 steps): 11 s on 16 vCPUs (AMD EPYC).", "r²SCAN single point with band energies (12 atoms, 320 k-points, bands at 244 k-points): 14 s on 16 vCPUs (AMD EPYC).", "Together these used 13 vCPU-minutes."]}}